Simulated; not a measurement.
{"material": "amorphous Sb₃₄Ge₅Se₅₆S₅", "nominal_atomic_percent": {"Ge": 5.0, "S": 5.0, "Sb": 34.0, "Se": 56.0}, "how_its_cells_were_made": "A learned potential (a NEP) cooled 6 melts of about 100 atoms (starting temperature 1200 K) at 0.7 K/ps, under 0.3 GPa, and another, PET-MAD, annealed them. VASP, in r²SCAN+rVV10 without spin, then relaxed each glass's atoms and volume at 0 K. The melts were cooled under a load, which was chosen to bring six trial glasses near their measured densities. So fast a quench leaves more disorder than a real glass has, and the composition may really crystallise or unmix.", "cells": 6, "density": {"method": "The volume that VASP's r²SCAN+rVV10 gave after the learned potential's quench.", "known_error": "It was about 4% under the measured density in 32 chalcogenide glasses and films.", "g_per_cm3": 4.97}, "thermal_conductivity": {"method": "Calculated by the harmonic theory of Allen and Feldman, in r²SCAN+rVV10 without spin, by our plane-wave PAW DFT code. That relaxed each cell's atoms again at its volume, to 0.003 eV/Å, and found its force constants by perturbation theory, at 300 eV and Γ. They were interpolated to 4×4×4 wavevectors, with the long-ranged forces of the Born charges. Those forces are left out in cells 1 and 6, where the filled and empty levels at that k-point, which may be a defect's, lie within 0.5 eV, and the levels there are smeared by 0.05 eV. A mode's diffusivity sums its couplings to the others by the heat flux, and we gave that sum's delta function a Gaussian's standard deviation of 0.34 to 0.36 meV, which is four spacings of the lower half of the modes. The modes have Bose–Einstein statistics, and the structure is frozen at every temperature. Anharmonicity, the long free paths of sound waves, any electrons' heat and a film's interfaces are left out.", "known_error": "It usually reads low, and it failed its check on changes. For about 35 chalcogenide glasses and films at room temperature, it gave a median of about 0.75 of the measured value, and 0.6 to 1.15 for eight in ten. Most bulk selenides read about 0.7, as did Ge₂Sb₂Te₅, the best-measured film, while one laboratory's films and two Te-rich glasses mostly read high. It followed the changes among bulk Ge–Ga–Se glasses, but among like tellurides it did worse than assuming none. Other temperatures are unchecked, and many such glasses soften or crystallise below 600 K.", "numerical_tests": "In tests on about ten chalcogenide cells, another k-point moved the value at 300 K by up to 4%, and the recommended 500 eV by about 1% at most. Leaving out the Born charges' forces lowered it by 2 to 6%. VASP's force constants, with our own sum, gave 7% more in one cell. Twice the atoms moved GeSe₂'s by −1 ± 3%.", "cautions": ["Some of these results are doubtful; see the notes after them."], "at_300_k_w_per_m_k": 0.167, "its_standard_error_over_the_cells": 0.003, "by_cell_at_300_k_w_per_m_k": {"1": 0.158, "2": 0.165, "3": 0.168, "4": 0.172, "5": 0.158, "6": 0.179}, "thermal_diffusivity_at_300_k_mm2_per_s": 0.127, "by_temperature_w_per_m_k": {"100 K": 0.149, "150 K": 0.159, "200 K": 0.163, "250 K": 0.165, "300 K": 0.167, "400 K": 0.168, "500 K": 0.168, "600 K": 0.169}, "notes_on_the_results": {"cautions": ["In cell 4, some interpolated modes away from Γ are imaginary, and are left out."]}}, "minimum_thermal_conductivity": {"method": "Cahill and Pohl's formula, for comparison, with the speeds of sound from Voigt's averages of VASP's r²SCAN+rVV10 elastic constants. For those a learned potential proposed how the ions follow a strain.", "known_error": "It reads high. For about 35 chalcogenides, the value at 300 K was a median 1.3 times the measured one, and 1.1 to 2.1 for eight in ten. Such cells' Young's moduli average about 14% under the measured ones, so the speeds are probably a little low.", "longitudinal_and_transverse_speeds_km_per_s": [2.25, 1.18], "at_300_k_w_per_m_k": 0.26, "at_high_temperature_w_per_m_k": 0.26}, "thermodynamics": {"method": "Our harmonic sums over the same r²SCAN+rVV10 modes of our DFT code, at constant volume.", "known_error": "They weren't checked against measurements. They leave out anharmonicity, expansion, the glass transition and the configurational entropy.", "heat_capacity_j_per_g_k": {"100 K": 0.203, "150 K": 0.236, "200 K": 0.251, "250 K": 0.259, "300 K": 0.263, "400 K": 0.268, "500 K": 0.27, "600 K": 0.272}, "vibrational_entropy_at_300_k_j_per_k_and_mole_of_atoms": 43.7, "zero_point_energy_mev_per_atom": 23.7}, "vibrations": {"method": "Our sums over the same harmonic r²SCAN+rVV10 modes and Allen–Feldman diffusivities of our DFT code, with the cells pooled. A participation ratio is 1 where all atoms share a mode's energy equally.", "known_error": "They weren't checked against measurements. In four cells of various glasses, VASP's wavenumbers agreed within about 5 cm⁻¹ (root mean square). So small a cell describes the lowest band poorly, and overstates a localised mode's participation ratio.", "columns": ["per cent of the modes", "their mean diffusivity in mm²/s", "per cent of the conductivity at 300 K", "their mean participation ratio at Γ", "per cent of the infrared intensity at Γ, by the Born charges of cells 2, 3, 4 and 5"], "by_wavenumber_per_cm": {"0 to 20": [2.8, 0.471, 10.7, 0.44, 0.3], "20 to 40": [9.4, 0.303, 23.3, 0.47, 2.0], "40 to 60": [12.1, 0.209, 20.6, 0.47, 3.7], "60 to 80": [12.1, 0.152, 14.9, 0.44, 5.3], "80 to 100": [10.9, 0.113, 10.0, 0.4, 7.0], "100 to 120": [7.6, 0.068, 4.1, 0.29, 6.0], "120 to 140": [4.7, 0.047, 1.7, 0.17, 6.4], "140 to 160": [3.5, 0.04, 1.1, 0.12, 8.5], "160 to 180": [6.0, 0.063, 2.9, 0.2, 16.2], "180 to 200": [8.9, 0.073, 5.0, 0.27, 15.5], "200 to 220": [9.7, 0.056, 4.1, 0.25, 8.5], "220 to 240": [4.9, 0.028, 1.0, 0.14, 3.3], "240 to 260": [0.7, 0.006, 0.0, 0.05, 0.9], "260 to 280": [2.0, 0.013, 0.2, 0.05, 4.8], "280 to 300": [2.7, 0.013, 0.3, 0.04, 5.9], "300 to 320": [0.9, 0.01, 0.1, 0.03, 2.5], "320 to 340": [0.4, 0.004, 0.0, 0.02, 1.0], "340 to 360": [0.1, 0.0, 0.0, 0.02, 0.0], "360 to 380": [0.2, 0.003, 0.0, 0.02, 1.1], "380 to 400": [0.3, 0.003, 0.0, 0.02, 1.1]}}, "dielectric_response": {"method": "Perturbation theory in r²SCAN+rVV10 by our DFT code, on one shifted k-point, with the ions' part from the harmonic modes at Γ. One soft mode can dominate that part in a cell, so these are medians over cells 2, 3, 4 and 5.", "known_error": "These weren't checked against measurements, and defect levels in a quenched cell's gap can inflate them. In 99 chalcogenide cells the electronic constant was a median 6% above that of a method in VASP, and the static one 9%.", "electronic_dielectric_constant": 9.35, "static_dielectric_constant": 24.3, "mean_born_charges_e": {"Ge": 2.59, "S": -2.02, "Sb": 3.14, "Se": -1.95}}, "run_times": ["r²SCAN+rVV10 relaxation, perturbation theory and Allen–Feldman sums in our DFT code, 2 runs (100 atoms): 945 to 1,195 s each on 16 vCPUs (AMD EPYC).", "r²SCAN+rVV10 relaxation, perturbation theory with a field and Allen–Feldman sums in our DFT code, 4 runs (100 atoms): 1,062 to 1,102 s each on 16 vCPUs (AMD EPYC)."]}